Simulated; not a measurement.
{"material": "amorphous Y₀.₆P₀.₄O₁.₉ on GaN", "family": "amorphous insulators on GaN and silicon carbide", "design": {"channel": "GaN", "host": "Y", "guest": "P", "share": 0.4, "nitrogen": 0}, "what": "one periodic stack of amorphous Y₀.₆P₀.₄O₁.₉ and GaN(0001), with two interfaces", "formula": "Ga120Y23H18N120O81P15", "method": "Quenched from the melt with the learned potential PET-MAD, and partly relaxed in r²SCAN with the channel's inner planes held. The barriers use this stack's line-up, HSE06 edges for the channel, and dielectric-dependent PBE0 edges for the vibrating glass. The channel is two mirrored halves, whose backs are capped with hydrogen and face each other across a gap.", "check_against_measurements": {"summary": "Barriers for holes were compared with 18 photoemission values from three groups, mostly of simple oxides on GaN. A change of insulator within one group's values was 0.63 eV off, against 1.03 eV for predicting no change, but among the metal oxides alone it was hardly better than predicting no change. Barriers for electrons failed the same check (1.6 eV off, no better than no change), and oxynitrides, the interface's own dipole and the other properties are unchecked.", "properties": {"barrier for holes": {"bar": "missed, with an error in a change of 0.63 eV, where 0.5 was allowed and predicting no change gives 1.03", "least_change_taken_as_resolved": "0.65 eV"}}, "failed": {"barrier for electrons": "an error in a change of 1.63 eV, against a bar of 0.50 and 1.60 for predicting no change"}}, "known_limit": "Against 12 measured cases on GaN and SiC, ten of this method's conduction edges were within about 0.8 eV, as often high as low. MgO's was about 3 eV too low, and that of an oxide of Al and Ti 1.5 eV too high. So a change in the barrier for electrons between insulators was no better than predicting none.", "caveats": ["By our own rule, a cell is partly crystallised if its cations' strongest Bragg peak is over half a perfect crystal's. Glassy ones have 0.15 to 0.4 of it, and some lie between.", "The hybrid's gaps of these glasses can miss those of real films by about 2 eV either way. Silica's is 9.9 eV against a measured 8.9 (Afanas'ev and Stesmans, 2000), and MgO's barriers on GaN are 2.3 eV for holes and 0.1 for electrons, against a measured 1.2 and 2.8 (Supardan and colleagues, 2019)."], "quench_ps": 13.8, "partly_crystallised": false, "strongest_bragg_peak_of_the_cations": 0.203, "barriers_ev": {"electrons": 2.828, "holes": 1.472}, "r2scan_gap_at_one_k_point_ev": 2.209, "largest_force_left_ev_angstrom": 0.844, "structure_from_learned_potential": {"lattice_angstrom": [[9.567, 5.524, 0.0], [-9.567, 5.524, 0.0], [0.0, 0.0, 48.017]], "sites_fractional": [["Ga", 0.9878, 0.489, 0.5841], ["Ga", 0.1656, 0.8299, 0.5852], ["Ga", 0.0032, 0.002, 0.5824], ["Ga", 0.1746, 0.3446, 0.5867], ["Ga", 0.3337, 0.6686, 0.5839], ["Ga", 0.3318, 0.1629, 0.5853], ["Ga", 0.5039, 0.5047, 0.5843], ["Ga", 0.668, 0.8349, 0.58], ["Ga", 0.5089, 0.0067, 0.5858], ["Ga", 0.6621, 0.3402, 0.5843], ["Ga", 0.8344, 0.6691, 0.5842], ["Ga", 0.8378, 0.1642, 0.5826], ["N", 0.161, 0.6596, 0.5718], ["N", 0.3356, 0.9973, 0.5718], ["N", 0.169, 0.1739, 0.5725], ["N", 0.3366, 0.504, 0.571], ["N", 0.4998, 0.8363, 0.5711], ["N", 0.4936, 0.3328, 0.5705], ["N", 0.6689, 0.6685, 0.5698], ["N", 0.8362, 0.0012, 0.5688], ["N", 0.6742, 0.1741, 0.5718], ["N", 0.8295, 0.5018, 0.57], ["N", 0.0031, 0.8354, 0.5708], ["N", 0.0045, 0.331, 0.5716], ["Ga", 0.1656, 0.6658, 0.5307], ["Ga", 0.3336, 0.9996, 0.5309], ["Ga", 0.168, 0.1688, 0.5309], ["Ga", 0.3337, 0.5001, 0.5304], ["Ga", 0.499, 0.8339, 0.5301], ["Ga", 0.499, 0.3331, 0.5303], ["Ga", 0.667, 0.6658, 0.5296], ["Ga", 0.8342, 0.0006, 0.5288], ["Ga", 0.6673, 0.1678, 0.5306], ["Ga", 0.8326, 0.5001, 0.53], ["Ga", 0.0005, 0.833, 0.5302], ["Ga", 0.0015, 0.3334, 0.5304], ["N", 0.0, 0.5, 0.5169], ["N", 0.1667, 0.8333, 0.5169], ["N", 0.0, 0.0, 0.5169], ["N", 0.1667, 0.3333, 0.5169], ["N", 0.3333, 0.6667, 0.5169], ["N", 0.3333, 0.1667, 0.5169], ["N", 0.5, 0.5, 0.5169], ["N", 0.6667, 0.8333, 0.5169], ["N", 0.5, 0.0, 0.5169], ["N", 0.6667, 0.3333, 0.5169], ["N", 0.8333, 0.6667, 0.5169], ["N", 0.8333, 0.1667, 0.5169], ["Ga", 0.0, 0.5, 0.4761], ["Ga", 0.1667, 0.8333, 0.4761], ["Ga", 0.0, 0.0, 0.4761], ["Ga", 0.1667, 0.3333, 0.4761], ["Ga", 0.3333, 0.6667, 0.4761], ["Ga", 0.3333, 0.1667, 0.4761], ["Ga", 0.5, 0.5, 0.4761], ["Ga", 0.6667, 0.8333, 0.4761], ["Ga", 0.5, 0.0, 0.4761], ["Ga", 0.6667, 0.3333, 0.4761], ["Ga", 0.8333, 0.6667, 0.4761], ["Ga", 0.8333, 0.1667, 0.4761], ["N", 0.1667, 0.6667, 0.4628], ["N", 0.3333, 1.0, 0.4628], ["N", 0.1667, 0.1667, 0.4628], ["N", 0.3333, 0.5, 0.4628], ["N", 0.5, 0.8333, 0.4628], ["N", 0.5, 0.3333, 0.4628], ["N", 0.6667, 0.6667, 0.4628], ["N", 0.8333, 1.0, 0.4628], ["N", 0.6667, 0.1667, 0.4628], ["N", 0.8333, 0.5, 0.4628], ["N", 0.0, 0.8333, 0.4628], ["N", 1.0, 0.3333, 0.4628], ["Ga", 0.1667, 0.6667, 0.4221], ["Ga", 0.3333, 1.0, 0.4221], ["Ga", 0.1667, 0.1667, 0.4221], ["Ga", 0.3333, 0.5, 0.4221], ["Ga", 0.5, 0.8333, 0.4221], ["Ga", 0.5, 0.3333, 0.4221], ["Ga", 0.6667, 0.6667, 0.4221], ["Ga", 0.8333, 1.0, 0.4221], ["Ga", 0.6667, 0.1667, 0.4221], ["Ga", 0.8333, 0.5, 0.4221], ["Ga", 0.0, 0.8333, 0.4221], ["Ga", 1.0, 0.3333, 0.4221], ["N", 0.0, 0.5, 0.4087], ["N", 0.1667, 0.8333, 0.4087], ["N", 0.0, 0.0, 0.4087], ["N", 0.1667, 0.3333, 0.4087], ["N", 0.3333, 0.6667, 0.4087], ["N", 0.3333, 0.1667, 0.4087], ["N", 0.5, 0.5, 0.4087], ["N", 0.6667, 0.8333, 0.4087], ["N", 0.5, 0.0, 0.4087], ["N", 0.6667, 0.3333, 0.4087], ["N", 0.8333, 0.6667, 0.4087], ["N", 0.8333, 0.1667, 0.4087], ["Ga", 0.0, 0.5, 0.368], ["Ga", 0.1667, 0.8333, 0.368], ["Ga", 0.0, 0.0, 0.368], ["Ga", 0.1667, 0.3333, 0.368], ["Ga", 0.3333, 0.6667, 0.368], ["Ga", 0.3333, 0.1667, 0.368], ["Ga", 0.5, 0.5, 0.368], ["Ga", 0.6667, 0.8333, 0.368], ["Ga", 0.5, 0.0, 0.368], ["Ga", 0.6667, 0.3333, 0.368], ["Ga", 0.8333, 0.6667, 0.368], ["Ga", 0.8333, 0.1667, 0.368], ["N", 0.1667, 0.6667, 0.3546], ["N", 0.3333, 1.0, 0.3546], ["N", 0.1667, 0.1667, 0.3546], ["N", 0.3333, 0.5, 0.3546], ["N", 0.5, 0.8333, 0.3546], ["N", 0.5, 0.3333, 0.3546], ["N", 0.6667, 0.6667, 0.3546], ["N", 0.8333, 1.0, 0.3546], ["N", 0.6667, 0.1667, 0.3546], ["N", 0.8333, 0.5, 0.3546], ["N", 0.0, 0.8333, 0.3546], ["N", 1.0, 0.3333, 0.3546], ["H", 0.3333, 1.0, 0.3334], ["H", 0.1667, 0.1667, 0.3334], ["H", 0.3333, 0.5, 0.3334], ["H", 0.5, 0.8333, 0.3334], ["H", 0.6667, 0.6667, 0.3334], ["H", 0.6667, 0.1667, 0.3334], ["H", 0.8333, 0.5, 0.3334], ["H", 0.0, 0.8333, 0.3334], ["H", 1.0, 0.3333, 0.3334], ["Ga", 0.0005, 0.4996, 0.0017], ["Ga", 0.1655, 0.8257, 0.999], ["Ga", 0.9975, 0.9973, 0.0012], ["Ga", 0.1669, 0.3332, 0.0013], ["Ga", 0.33, 0.6624, 0.0021], ["Ga", 0.3324, 0.1687, 0.0011], ["Ga", 0.4988, 0.4983, 0.0024], ["Ga", 0.6674, 0.8329, 0.0034], ["Ga", 0.5023, 0.9979, 0.9986], ["Ga", 0.6661, 0.3301, 0.9975], ["Ga", 0.8323, 0.6688, 0.9985], ["Ga", 0.8321, 0.1632, 0.9976], ["N", 0.165, 0.6647, 0.0152], ["N", 0.3316, 0.9982, 0.0112], ["N", 0.1644, 0.1637, 0.0137], ["N", 0.3323, 0.4985, 0.015], ["N", 0.4977, 0.8307, 0.0134], ["N", 0.5021, 0.3311, 0.0137], ["N", 0.6662, 0.6639, 0.0141], ["N", 0.8341, 0.0022, 0.0146], ["N", 0.6669, 0.1654, 0.0128], ["N", 0.8311, 0.5004, 0.0116], ["N", 0.0017, 0.8304, 0.0128], ["N", 0.9987, 0.331, 0.0128], ["Ga", 0.1663, 0.6667, 0.0549], ["Ga", 0.3332, 0.9994, 0.0532], ["Ga", 0.1663, 0.1661, 0.0544], ["Ga", 0.3331, 0.4999, 0.0549], ["Ga", 0.4995, 0.8335, 0.0543], ["Ga", 0.5012, 0.3328, 0.0541], ["Ga", 0.6672, 0.6661, 0.0545], ["Ga", 0.8341, 0.0018, 0.0545], ["Ga", 0.6672, 0.1668, 0.0532], ["Ga", 0.8322, 0.5, 0.0533], ["Ga", 0.0004, 0.8324, 0.0537], ["Ga", 0.9992, 0.3323, 0.0538], ["N", 0.0, 0.5, 0.0674], ["N", 0.1667, 0.8333, 0.0674], ["N", 0.0, 0.0, 0.0674], ["N", 0.1667, 0.3333, 0.0674], ["N", 0.3333, 0.6667, 0.0674], ["N", 0.3333, 0.1667, 0.0674], ["N", 0.5, 0.5, 0.0674], ["N", 0.6667, 0.8333, 0.0674], ["N", 0.5, 0.0, 0.0674], ["N", 0.6667, 0.3333, 0.0674], ["N", 0.8333, 0.6667, 0.0674], ["N", 0.8333, 0.1667, 0.0674], ["Ga", 0.0, 0.5, 0.1082], ["Ga", 0.1667, 0.8333, 0.1082], ["Ga", 0.0, 0.0, 0.1082], ["Ga", 0.1667, 0.3333, 0.1082], ["Ga", 0.3333, 0.6667, 0.1082], ["Ga", 0.3333, 0.1667, 0.1082], ["Ga", 0.5, 0.5, 0.1082], ["Ga", 0.6667, 0.8333, 0.1082], ["Ga", 0.5, 0.0, 0.1082], ["Ga", 0.6667, 0.3333, 0.1082], ["Ga", 0.8333, 0.6667, 0.1082], ["Ga", 0.8333, 0.1667, 0.1082], ["N", 0.1667, 0.6667, 0.1215], ["N", 0.3333, 1.0, 0.1215], ["N", 0.1667, 0.1667, 0.1215], ["N", 0.3333, 0.5, 0.1215], ["N", 0.5, 0.8333, 0.1215], ["N", 0.5, 0.3333, 0.1215], ["N", 0.6667, 0.6667, 0.1215], ["N", 0.8333, 1.0, 0.1215], ["N", 0.6667, 0.1667, 0.1215], ["N", 0.8333, 0.5, 0.1215], ["N", 0.0, 0.8333, 0.1215], ["N", 1.0, 0.3333, 0.1215], ["Ga", 0.1667, 0.6667, 0.1623], ["Ga", 0.3333, 1.0, 0.1623], ["Ga", 0.1667, 0.1667, 0.1623], ["Ga", 0.3333, 0.5, 0.1623], ["Ga", 0.5, 0.8333, 0.1623], ["Ga", 0.5, 0.3333, 0.1623], ["Ga", 0.6667, 0.6667, 0.1623], ["Ga", 0.8333, 1.0, 0.1623], ["Ga", 0.6667, 0.1667, 0.1623], ["Ga", 0.8333, 0.5, 0.1623], ["Ga", 0.0, 0.8333, 0.1623], ["Ga", 1.0, 0.3333, 0.1623], ["N", 0.0, 0.5, 0.1756], ["N", 0.1667, 0.8333, 0.1756], ["N", 0.0, 0.0, 0.1756], ["N", 0.1667, 0.3333, 0.1756], ["N", 0.3333, 0.6667, 0.1756], ["N", 0.3333, 0.1667, 0.1756], ["N", 0.5, 0.5, 0.1756], ["N", 0.6667, 0.8333, 0.1756], ["N", 0.5, 0.0, 0.1756], ["N", 0.6667, 0.3333, 0.1756], ["N", 0.8333, 0.6667, 0.1756], ["N", 0.8333, 0.1667, 0.1756], ["Ga", 0.0, 0.5, 0.2164], ["Ga", 0.1667, 0.8333, 0.2164], ["Ga", 0.0, 0.0, 0.2164], ["Ga", 0.1667, 0.3333, 0.2164], ["Ga", 0.3333, 0.6667, 0.2164], ["Ga", 0.3333, 0.1667, 0.2164], ["Ga", 0.5, 0.5, 0.2164], ["Ga", 0.6667, 0.8333, 0.2164], ["Ga", 0.5, 0.0, 0.2164], ["Ga", 0.6667, 0.3333, 0.2164], ["Ga", 0.8333, 0.6667, 0.2164], ["Ga", 0.8333, 0.1667, 0.2164], ["N", 0.1667, 0.6667, 0.2297], ["N", 0.3333, 1.0, 0.2297], ["N", 0.1667, 0.1667, 0.2297], ["N", 0.3333, 0.5, 0.2297], ["N", 0.5, 0.8333, 0.2297], ["N", 0.5, 0.3333, 0.2297], ["N", 0.6667, 0.6667, 0.2297], ["N", 0.8333, 1.0, 0.2297], ["N", 0.6667, 0.1667, 0.2297], ["N", 0.8333, 0.5, 0.2297], ["N", 0.0, 0.8333, 0.2297], ["N", 1.0, 0.3333, 0.2297], ["H", 0.3333, 1.0, 0.2509], ["H", 0.1667, 0.1667, 0.2509], ["H", 0.3333, 0.5, 0.2509], ["H", 0.5, 0.8333, 0.2509], ["H", 0.6667, 0.6667, 0.2509], ["H", 0.6667, 0.1667, 0.2509], ["H", 0.8333, 0.5, 0.2509], ["H", 0.0, 0.8333, 0.2509], ["H", 1.0, 0.3333, 0.2509], ["O", 0.2056, 0.4034, 0.6267], ["O", 0.5216, 0.5253, 0.6222], ["O", 0.4082, 0.2412, 0.8166], ["P", 0.3609, 0.9687, 0.8732], ["O", 0.9877, 0.2888, 0.7765], ["Y", 0.1085, 0.7881, 0.8217], ["O", 0.3852, 0.1248, 0.863], ["O", 0.2033, 0.6398, 0.8125], ["P", 0.3322, 0.2051, 0.8442], ["O", 0.4968, 0.9864, 0.8612], ["O", 0.8349, 0.1695, 0.9597], ["O", 0.6693, 0.2478, 0.82], ["P", 0.5509, 0.4733, 0.8611], ["O", 0.8228, 0.7071, 0.9603], ["P", 0.839, 0.9846, 0.6324], ["O", 0.6203, 0.4978, 0.6769], ["P", 0.8475, 0.257, 0.7617], ["O", 0.3889, 0.3446, 0.8617], ["Y", 0.3514, 0.5657, 0.8995], ["O", 0.2796, 0.9444, 0.8], ["Y", 0.117, 0.2508, 0.7367], ["O", 0.4806, 0.7401, 0.7326], ["O", 0.1769, 0.1371, 0.8428], ["O", 0.9752, 0.9999, 0.6208], ["O", 0.1602, 0.8101, 0.6234], ["O", 0.5071, 0.9946, 0.9607], ["O", 0.726, 0.1189, 0.7706], ["Y", 0.9647, 0.9197, 0.7115], ["O", 0.8194, 0.9314, 0.6622], ["O", 0.4804, 0.7651, 0.9133], ["O", 0.959, 0.6192, 0.7919], ["O", 0.3048, 0.862, 0.6878], ["O", 0.6229, 0.3327, 0.6216], ["O", 0.842, 0.964, 0.8212], ["Y", 0.422, 0.4321, 0.7919], ["P", 0.0062, 0.3495, 0.8695], ["P", 0.1653, 0.6439, 0.9503], ["O", 0.7779, 0.7718, 0.7871], ["O", 0.553, 0.5695, 0.8828], ["O", 0.8364, 0.1206, 0.6241], ["P", 0.2678, 0.5435, 0.6434], ["O", 0.343, 0.2101, 0.9613], ["Y", 0.5016, 0.0652, 0.7918], ["O", 0.8091, 0.8715, 0.9214], ["O", 0.065, 0.4861, 0.8494], ["O", 0.7052, 0.8586, 0.6185], ["Y", 0.186, 0.016, 0.766], ["Y", 0.4564, 0.328, 0.6464], ["O", 0.1993, 0.3296, 0.9635], ["P", 0.8332, 0.1338, 0.7043], ["O", 0.4655, 0.1672, 0.6724], ["Y", 0.741, 0.4716, 0.8124], ["O", 0.8742, 0.7442, 0.8327], ["O", 0.2212, 0.2427, 0.7765], ["P", 0.2141, 0.542, 0.8337], ["P", 0.8302, 0.8458, 0.951], ["O", 0.8686, 0.6856, 0.6797], ["O", 0.9584, 0.0402, 0.7513], ["Y", 0.6733, 0.2121, 0.8637], ["Y", 0.9906, 0.6237, 0.6446], ["O", 0.7708, 0.7713, 0.7295], ["P", 0.8729, 0.8497, 0.8121], ["Y", 0.7259, 0.9007, 0.7559], ["O", 0.1659, 0.6176, 0.9199], ["Y", 0.6866, 0.6838, 0.6481], ["O", 0.7646, 0.4982, 0.7185], ["Y", 0.0952, 0.5413, 0.7706], ["O", 0.3434, 0.6682, 0.6228], ["O", 0.1617, 0.4768, 0.7303], ["O", 0.1652, 0.7774, 0.9608], ["O", 0.227, 0.8551, 0.8613], ["O", 0.2015, 0.1032, 0.7194], ["O", 0.7217, 0.9975, 0.7159], ["O", 0.5115, 0.8611, 0.7783], ["O", 0.5702, 0.5235, 0.8307], ["O", 0.0208, 0.5152, 0.9624], ["O", 0.7793, 0.1859, 0.6816], ["P", 0.3369, 0.3468, 0.9516], ["O", 0.2873, 0.6358, 0.9646], ["O", 0.539, 0.0313, 0.6236], ["O", 0.8817, 0.2502, 0.7295], ["O", 0.8162, 0.4459, 0.6705], ["O", 0.3681, 0.5559, 0.6672], ["O", 0.6563, 0.1578, 0.9113], ["O", 0.3452, 0.3618, 0.9207], ["O", 0.123, 0.3668, 0.8877], ["O", 0.8382, 0.6704, 0.6224], ["O", 0.6687, 0.3202, 0.9592], ["O", 0.2749, 0.7367, 0.7533], ["Y", 0.0429, 0.1709, 0.812], ["O", 0.4657, 0.4742, 0.9647], ["Y", 0.4825, 0.1405, 0.9364], ["Y", 0.3729, 0.0606, 0.7109], ["O", 0.8862, 0.3522, 0.8856], ["O", 0.1574, 0.5652, 0.6596], ["O", 0.3584, 0.9835, 0.9044], ["O", 0.974, 0.1431, 0.6983], ["O", 0.9666, 0.9684, 0.9634], ["Y", 0.8414, 0.3265, 0.9346], ["P", 0.765, 0.5276, 0.6882], ["P", 0.4099, 0.7334, 0.7608], ["O", 0.698, 0.8446, 0.9655], ["O", 0.6466, 0.4092, 0.8649], ["O", 0.0414, 0.8238, 0.7413], ["O", 0.419, 0.0945, 0.7542], ["O", 0.9392, 0.2256, 0.8493], ["O", 0.3161, 0.1411, 0.6232], ["Y", 0.3494, 0.9735, 0.6452], ["O", 0.6266, 0.478, 0.7782], ["O", 0.2096, 0.4154, 0.8192], ["Y", 0.288, 0.6561, 0.7031], ["O", 0.3288, 0.6109, 0.8546], ["Y", 0.6352, 0.9419, 0.9291], ["Y", 0.7352, 0.2482, 0.6425], ["Y", 0.8269, 0.6441, 0.7541], ["O", 0.031, 0.9369, 0.8023], ["O", 0.8415, 0.3893, 0.7652], ["O", 0.3731, 0.596, 0.7759], ["O", 0.9255, 0.4357, 0.62]]}, "structure_after_r2scan": {"lattice_angstrom": [[9.567, 5.524, 0.0], [-9.567, 5.524, 0.0], [0.0, 0.0, 48.017]], "sites_fractional": [["Ga", 0.9989, 0.5017, 0.5851], ["Ga", 0.1724, 0.836, 0.5835], ["Ga", 0.0042, 0.0026, 0.5826], ["Ga", 0.1713, 0.3403, 0.5858], ["Ga", 0.336, 0.6643, 0.5856], ["Ga", 0.336, 0.1669, 0.5846], ["Ga", 0.5079, 0.5043, 0.5838], ["Ga", 0.6696, 0.8356, 0.5807], ["Ga", 0.5046, 0.0014, 0.586], ["Ga", 0.6646, 0.3358, 0.5865], ["Ga", 0.8383, 0.6699, 0.5854], ["Ga", 0.8354, 0.1645, 0.5823], ["N", 0.1699, 0.6651, 0.5716], ["N", 0.3386, 0.0021, 0.5705], ["N", 0.1694, 0.1725, 0.5719], ["N", 0.3378, 0.5008, 0.5712], ["N", 0.4996, 0.8315, 0.5713], ["N", 0.5015, 0.3342, 0.5708], ["N", 0.6736, 0.6711, 0.5702], ["N", 0.8371, 0.0026, 0.5691], ["N", 0.6713, 0.1701, 0.5719], ["N", 0.8322, 0.5011, 0.5714], ["N", 0.0045, 0.8364, 0.5708], ["N", 0.0019, 0.334, 0.5721], ["Ga", 0.1671, 0.6662, 0.5308], ["Ga", 0.3343, 0.0005, 0.5305], ["Ga", 0.1679, 0.1683, 0.5308], ["Ga", 0.3341, 0.5003, 0.5306], ["Ga", 0.4987, 0.8331, 0.5305], ["Ga", 0.5004, 0.3333, 0.5306], ["Ga", 0.6678, 0.6664, 0.53], ["Ga", 0.8342, 0.0007, 0.5291], ["Ga", 0.6667, 0.1677, 0.5308], ["Ga", 0.8323, 0.4997, 0.5309], ["Ga", 0.0002, 0.833, 0.5303], ["Ga", 0.0009, 0.334, 0.5307], ["N", 0.0, 0.5, 0.5169], ["N", 0.1667, 0.8333, 0.5169], ["N", 0.0, 0.0, 0.5169], ["N", 0.1667, 0.3333, 0.5169], ["N", 0.3333, 0.6667, 0.5169], ["N", 0.3333, 0.1667, 0.5169], ["N", 0.5, 0.5, 0.5169], ["N", 0.6667, 0.8333, 0.5169], ["N", 0.5, 0.0, 0.5169], ["N", 0.6667, 0.3333, 0.5169], ["N", 0.8333, 0.6667, 0.5169], ["N", 0.8333, 0.1667, 0.5169], ["Ga", 0.0, 0.5, 0.4761], ["Ga", 0.1667, 0.8333, 0.4761], ["Ga", 0.0, 0.0, 0.4761], ["Ga", 0.1667, 0.3333, 0.4761], ["Ga", 0.3333, 0.6667, 0.4761], ["Ga", 0.3333, 0.1667, 0.4761], ["Ga", 0.5, 0.5, 0.4761], ["Ga", 0.6667, 0.8333, 0.4761], ["Ga", 0.5, 0.0, 0.4761], ["Ga", 0.6667, 0.3333, 0.4761], ["Ga", 0.8333, 0.6667, 0.4761], ["Ga", 0.8333, 0.1667, 0.4761], ["N", 0.1667, 0.6667, 0.4628], ["N", 0.3333, 1.0, 0.4628], ["N", 0.1667, 0.1667, 0.4628], ["N", 0.3333, 0.5, 0.4628], ["N", 0.5, 0.8333, 0.4628], ["N", 0.5, 0.3333, 0.4628], ["N", 0.6667, 0.6667, 0.4628], ["N", 0.8333, 1.0, 0.4628], ["N", 0.6667, 0.1667, 0.4628], ["N", 0.8333, 0.5, 0.4628], ["N", 0.0, 0.8333, 0.4628], ["N", 1.0, 0.3333, 0.4628], ["Ga", 0.1667, 0.6667, 0.4221], ["Ga", 0.3333, 1.0, 0.4221], ["Ga", 0.1667, 0.1667, 0.4221], ["Ga", 0.3333, 0.5, 0.4221], ["Ga", 0.5, 0.8333, 0.4221], ["Ga", 0.5, 0.3333, 0.4221], ["Ga", 0.6667, 0.6667, 0.4221], ["Ga", 0.8333, 1.0, 0.4221], ["Ga", 0.6667, 0.1667, 0.4221], ["Ga", 0.8333, 0.5, 0.4221], ["Ga", 0.0, 0.8333, 0.4221], ["Ga", 1.0, 0.3333, 0.4221], ["N", 0.0, 0.5, 0.4087], ["N", 0.1667, 0.8333, 0.4087], ["N", 0.0, 0.0, 0.4087], ["N", 0.1667, 0.3333, 0.4087], ["N", 0.3333, 0.6667, 0.4087], ["N", 0.3333, 0.1667, 0.4087], ["N", 0.5, 0.5, 0.4087], ["N", 0.6667, 0.8333, 0.4087], ["N", 0.5, 0.0, 0.4087], ["N", 0.6667, 0.3333, 0.4087], ["N", 0.8333, 0.6667, 0.4087], ["N", 0.8333, 0.1667, 0.4087], ["Ga", 0.0, 0.5, 0.368], ["Ga", 0.1667, 0.8333, 0.368], ["Ga", 0.0, 0.0, 0.368], ["Ga", 0.1667, 0.3333, 0.368], ["Ga", 0.3333, 0.6667, 0.368], ["Ga", 0.3333, 0.1667, 0.368], ["Ga", 0.5, 0.5, 0.368], ["Ga", 0.6667, 0.8333, 0.368], ["Ga", 0.5, 0.0, 0.368], ["Ga", 0.6667, 0.3333, 0.368], ["Ga", 0.8333, 0.6667, 0.368], ["Ga", 0.8333, 0.1667, 0.368], ["N", 0.1667, 0.6667, 0.3546], ["N", 0.3333, 1.0, 0.3546], ["N", 0.1667, 0.1667, 0.3546], ["N", 0.3333, 0.5, 0.3546], ["N", 0.5, 0.8333, 0.3546], ["N", 0.5, 0.3333, 0.3546], ["N", 0.6667, 0.6667, 0.3546], ["N", 0.8333, 1.0, 0.3546], ["N", 0.6667, 0.1667, 0.3546], ["N", 0.8333, 0.5, 0.3546], ["N", 0.0, 0.8333, 0.3546], ["N", 1.0, 0.3333, 0.3546], ["H", 0.3333, 1.0, 0.3334], ["H", 0.1667, 0.1667, 0.3334], ["H", 0.3333, 0.5, 0.3334], ["H", 0.5, 0.8333, 0.3334], ["H", 0.6667, 0.6667, 0.3334], ["H", 0.6667, 0.1667, 0.3334], ["H", 0.8333, 0.5, 0.3334], ["H", 0.0, 0.8333, 0.3334], ["H", 1.0, 0.3333, 0.3334], ["Ga", 0.9991, 0.4996, 0.0011], ["Ga", 0.1642, 0.8271, 0.9995], ["Ga", 0.9959, 0.9972, 0.001], ["Ga", 0.1652, 0.333, 0.0013], ["Ga", 0.3281, 0.6622, 0.0014], ["Ga", 0.3312, 0.1706, 0.9999], ["Ga", 0.4972, 0.4986, 0.0016], ["Ga", 0.666, 0.8328, 0.0031], ["Ga", 0.5011, 0.9973, 0.9983], ["Ga", 0.6644, 0.329, 0.997], ["Ga", 0.8314, 0.6687, 0.9987], ["Ga", 0.8301, 0.1628, 0.997], ["N", 0.1638, 0.6646, 0.015], ["N", 0.3311, 0.0003, 0.0109], ["N", 0.1634, 0.1636, 0.0134], ["N", 0.3313, 0.4991, 0.0147], ["N", 0.4962, 0.8298, 0.0132], ["N", 0.5008, 0.3316, 0.0131], ["N", 0.6647, 0.6635, 0.0139], ["N", 0.8327, 0.0019, 0.0144], ["N", 0.6656, 0.165, 0.0126], ["N", 0.8298, 0.4999, 0.0114], ["N", 0.0001, 0.8308, 0.0131], ["N", 0.9971, 0.3312, 0.0125], ["Ga", 0.1662, 0.6665, 0.0548], ["Ga", 0.3333, 0.0001, 0.053], ["Ga", 0.1663, 0.166, 0.0542], ["Ga", 0.3331, 0.5002, 0.0547], ["Ga", 0.4992, 0.8333, 0.0541], ["Ga", 0.501, 0.3329, 0.0538], ["Ga", 0.6667, 0.6659, 0.0544], ["Ga", 0.8338, 0.0018, 0.0544], ["Ga", 0.667, 0.1667, 0.0531], ["Ga", 0.832, 0.4998, 0.0531], ["Ga", 0.0001, 0.8326, 0.0538], ["Ga", 0.9989, 0.3323, 0.0536], ["N", 0.0, 0.5, 0.0674], ["N", 0.1667, 0.8333, 0.0674], ["N", 0.0, 0.0, 0.0674], ["N", 0.1667, 0.3333, 0.0674], ["N", 0.3333, 0.6667, 0.0674], ["N", 0.3333, 0.1667, 0.0674], ["N", 0.5, 0.5, 0.0674], ["N", 0.6667, 0.8333, 0.0674], ["N", 0.5, 0.0, 0.0674], ["N", 0.6667, 0.3333, 0.0674], ["N", 0.8333, 0.6667, 0.0674], ["N", 0.8333, 0.1667, 0.0674], ["Ga", 0.0, 0.5, 0.1082], ["Ga", 0.1667, 0.8333, 0.1082], ["Ga", 0.0, 0.0, 0.1082], ["Ga", 0.1667, 0.3333, 0.1082], ["Ga", 0.3333, 0.6667, 0.1082], ["Ga", 0.3333, 0.1667, 0.1082], ["Ga", 0.5, 0.5, 0.1082], ["Ga", 0.6667, 0.8333, 0.1082], ["Ga", 0.5, 0.0, 0.1082], ["Ga", 0.6667, 0.3333, 0.1082], ["Ga", 0.8333, 0.6667, 0.1082], ["Ga", 0.8333, 0.1667, 0.1082], ["N", 0.1667, 0.6667, 0.1215], ["N", 0.3333, 1.0, 0.1215], ["N", 0.1667, 0.1667, 0.1215], ["N", 0.3333, 0.5, 0.1215], ["N", 0.5, 0.8333, 0.1215], ["N", 0.5, 0.3333, 0.1215], ["N", 0.6667, 0.6667, 0.1215], ["N", 0.8333, 1.0, 0.1215], ["N", 0.6667, 0.1667, 0.1215], ["N", 0.8333, 0.5, 0.1215], ["N", 0.0, 0.8333, 0.1215], ["N", 1.0, 0.3333, 0.1215], ["Ga", 0.1667, 0.6667, 0.1623], ["Ga", 0.3333, 1.0, 0.1623], ["Ga", 0.1667, 0.1667, 0.1623], ["Ga", 0.3333, 0.5, 0.1623], ["Ga", 0.5, 0.8333, 0.1623], ["Ga", 0.5, 0.3333, 0.1623], ["Ga", 0.6667, 0.6667, 0.1623], ["Ga", 0.8333, 1.0, 0.1623], ["Ga", 0.6667, 0.1667, 0.1623], ["Ga", 0.8333, 0.5, 0.1623], ["Ga", 0.0, 0.8333, 0.1623], ["Ga", 1.0, 0.3333, 0.1623], ["N", 0.0, 0.5, 0.1756], ["N", 0.1667, 0.8333, 0.1756], ["N", 0.0, 0.0, 0.1756], ["N", 0.1667, 0.3333, 0.1756], ["N", 0.3333, 0.6667, 0.1756], ["N", 0.3333, 0.1667, 0.1756], ["N", 0.5, 0.5, 0.1756], ["N", 0.6667, 0.8333, 0.1756], ["N", 0.5, 0.0, 0.1756], ["N", 0.6667, 0.3333, 0.1756], ["N", 0.8333, 0.6667, 0.1756], ["N", 0.8333, 0.1667, 0.1756], ["Ga", 0.0, 0.5, 0.2164], ["Ga", 0.1667, 0.8333, 0.2164], ["Ga", 0.0, 0.0, 0.2164], ["Ga", 0.1667, 0.3333, 0.2164], ["Ga", 0.3333, 0.6667, 0.2164], ["Ga", 0.3333, 0.1667, 0.2164], ["Ga", 0.5, 0.5, 0.2164], ["Ga", 0.6667, 0.8333, 0.2164], ["Ga", 0.5, 0.0, 0.2164], ["Ga", 0.6667, 0.3333, 0.2164], ["Ga", 0.8333, 0.6667, 0.2164], ["Ga", 0.8333, 0.1667, 0.2164], ["N", 0.1667, 0.6667, 0.2297], ["N", 0.3333, 1.0, 0.2297], ["N", 0.1667, 0.1667, 0.2297], ["N", 0.3333, 0.5, 0.2297], ["N", 0.5, 0.8333, 0.2297], ["N", 0.5, 0.3333, 0.2297], ["N", 0.6667, 0.6667, 0.2297], ["N", 0.8333, 1.0, 0.2297], ["N", 0.6667, 0.1667, 0.2297], ["N", 0.8333, 0.5, 0.2297], ["N", 0.0, 0.8333, 0.2297], ["N", 1.0, 0.3333, 0.2297], ["H", 0.3333, 1.0, 0.2509], ["H", 0.1667, 0.1667, 0.2509], ["H", 0.3333, 0.5, 0.2509], ["H", 0.5, 0.8333, 0.2509], ["H", 0.6667, 0.6667, 0.2509], ["H", 0.6667, 0.1667, 0.2509], ["H", 0.8333, 0.5, 0.2509], ["H", 0.0, 0.8333, 0.2509], ["H", 1.0, 0.3333, 0.2509], ["O", 0.1802, 0.377, 0.6249], ["O", 0.544, 0.5227, 0.6208], ["O", 0.3448, 0.2455, 0.8154], ["P", 0.3036, 0.9817, 0.8718], ["O", 0.9106, 0.2816, 0.7754], ["Y", 0.0355, 0.7972, 0.8245], ["O", 0.3088, 0.1275, 0.8624], ["O", 0.1503, 0.6666, 0.8163], ["P", 0.2704, 0.216, 0.8433], ["O", 0.4307, 0.9969, 0.856], ["O", 0.8288, 0.1657, 0.9593], ["O", 0.599, 0.234, 0.8184], ["P", 0.5044, 0.4781, 0.8581], ["O", 0.8226, 0.7061, 0.9605], ["P", 0.841, 0.9931, 0.633], ["O", 0.6415, 0.4971, 0.6766], ["P", 0.7671, 0.2526, 0.763], ["O", 0.339, 0.3578, 0.8603], ["Y", 0.3271, 0.5768, 0.8993], ["O", 0.2043, 0.9517, 0.8023], ["Y", 0.0458, 0.2553, 0.7372], ["O", 0.4048, 0.7339, 0.7338], ["O", 0.1169, 0.1637, 0.842], ["O", 0.977, 0.0092, 0.6211], ["O", 0.1781, 0.8347, 0.6214], ["O", 0.5014, 0.9867, 0.9605], ["O", 0.6489, 0.1107, 0.771], ["Y", 0.8969, 0.9372, 0.7112], ["O", 0.8242, 0.9446, 0.6631], ["O", 0.4702, 0.7719, 0.9119], ["O", 0.8968, 0.6236, 0.7937], ["O", 0.203, 0.8226, 0.6837], ["O", 0.6486, 0.3267, 0.6249], ["O", 0.7748, 0.9808, 0.8229], ["Y", 0.3657, 0.4376, 0.7898], ["P", 0.9376, 0.3748, 0.8723], ["P", 0.1584, 0.6483, 0.9503], ["O", 0.7115, 0.7882, 0.7879], ["O", 0.5194, 0.5788, 0.8799], ["O", 0.8359, 0.1282, 0.6252], ["P", 0.2665, 0.5082, 0.644], ["O", 0.3414, 0.2142, 0.9597], ["Y", 0.424, 0.0565, 0.7922], ["O", 0.8074, 0.8657, 0.9212], ["O", 0.0149, 0.5175, 0.8545], ["O", 0.7095, 0.8639, 0.6193], ["Y", 0.1186, 0.0282, 0.7679], ["Y", 0.4588, 0.3343, 0.6497], ["O", 0.1946, 0.33, 0.9636], ["P", 0.7528, 0.1473, 0.7046], ["O", 0.3887, 0.15, 0.6779], ["Y", 0.6724, 0.4546, 0.8089], ["O", 0.8109, 0.7654, 0.8339], ["O", 0.1526, 0.2526, 0.7774], ["P", 0.1507, 0.5562, 0.8354], ["P", 0.8286, 0.8435, 0.951], ["O", 0.8648, 0.7142, 0.6811], ["O", 0.8794, 0.0461, 0.7501], ["Y", 0.6291, 0.208, 0.8611], ["Y", 0.0249, 0.6835, 0.6485], ["O", 0.7058, 0.7738, 0.7289], ["P", 0.8049, 0.8664, 0.8132], ["Y", 0.6515, 0.9012, 0.7546], ["O", 0.1628, 0.6341, 0.9195], ["Y", 0.6904, 0.686, 0.648], ["O", 0.7814, 0.5356, 0.7213], ["Y", 0.0305, 0.5342, 0.7759], ["O", 0.3433, 0.6382, 0.6245], ["O", 0.0833, 0.4735, 0.7333], ["O", 0.1583, 0.7804, 0.9615], ["O", 0.1644, 0.8616, 0.8637], ["O", 0.1249, 0.1159, 0.72], ["O", 0.6515, 0.0007, 0.714], ["O", 0.4398, 0.8596, 0.7788], ["O", 0.5168, 0.5264, 0.8277], ["O", 0.0155, 0.5162, 0.9615], ["O", 0.6922, 0.1937, 0.6816], ["P", 0.3315, 0.3506, 0.9506], ["O", 0.281, 0.6381, 0.9638], ["O", 0.5161, 0.0007, 0.6231], ["O", 0.784, 0.2567, 0.7302], ["O", 0.8705, 0.4949, 0.6761], ["O", 0.3657, 0.4802, 0.6623], ["O", 0.644, 0.142, 0.9103], ["O", 0.3313, 0.3717, 0.9199], ["O", 0.0346, 0.3631, 0.8927], ["O", 0.8537, 0.6875, 0.6237], ["O", 0.6636, 0.3138, 0.9586], ["O", 0.2001, 0.7314, 0.7552], ["Y", 0.9737, 0.1841, 0.8124], ["O", 0.4618, 0.4761, 0.9638], ["Y", 0.4745, 0.1296, 0.9361], ["Y", 0.2611, 0.0308, 0.7115], ["O", 0.8203, 0.386, 0.8869], ["O", 0.1767, 0.5403, 0.6645], ["O", 0.3307, 0.0071, 0.9027], ["O", 0.8992, 0.1724, 0.6979], ["O", 0.964, 0.9674, 0.9632], ["Y", 0.8343, 0.3225, 0.9336], ["P", 0.7866, 0.5557, 0.6905], ["P", 0.3364, 0.7307, 0.7622], ["O", 0.6955, 0.8416, 0.9652], ["O", 0.5934, 0.4064, 0.8601], ["O", 0.9888, 0.8479, 0.7406], ["O", 0.3357, 0.0787, 0.7535], ["O", 0.8618, 0.2548, 0.8507], ["O", 0.3347, 0.1588, 0.6222], ["Y", 0.3536, 0.9919, 0.6461], ["O", 0.5653, 0.4839, 0.7749], ["O", 0.1088, 0.4258, 0.817], ["Y", 0.2066, 0.6454, 0.7063], ["O", 0.2737, 0.5957, 0.8541], ["Y", 0.6368, 0.9399, 0.928], ["Y", 0.8103, 0.3131, 0.6453], ["Y", 0.7785, 0.6682, 0.7553], ["O", 0.9611, 0.9539, 0.8027], ["O", 0.7627, 0.3823, 0.7707], ["O", 0.3006, 0.5947, 0.7777], ["O", 0.9753, 0.4932, 0.6229]]}, "definitions": "The barrier for holes is the channel's valence edge less the insulator's, and that for electrons is the insulator's conduction edge less the channel's. By our own rule, the glass's valence edge passes over one filled level for every 20 anions, which in oxides usually puts it 0.2 to 0.7 eV under the highest, and with nitrogen can put it further. Its conduction edge passes over up to as many empty levels that are spread over fewer than ten atoms.", "run_times": ["r²SCAN and HSE06 on the channel's crystal (4 atoms): 11 s on 16 vCPUs (Intel Xeon).", "melt, quench and vibrations of the glass with PET-MAD, 6 runs (104 atoms): 1,890 to 2,633 s each on 4 vCPUs (AMD EPYC).", "r²SCAN relaxation of the glass in the DFT code, 6 runs (104 atoms): 141 to 347 s each on 16 vCPUs (AMD EPYC, Intel Xeon).", "levels of the glass in the DFT code, once with HSE06 and twice with dielectric-dependent PBE0, 6 runs (104 atoms): 183 to 404 s each on 16 vCPUs (AMD EPYC, Intel Xeon).", "melt and quench of the insulator on the channel with PET-MAD, 10 runs (287 atoms): 1,027 to 2,068 s each on 16 vCPUs (AMD EPYC).", "r²SCAN relaxation of the stack in the DFT code, 10 runs (377 atoms): 398 to 692 s each on 16 vCPUs (AMD EPYC, Intel Xeon)."]}